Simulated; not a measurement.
{"formula": "WSe2", "space_group": "P6_3/mmc", "property": "point defect", "of": {"defect": "interstitial P"}, "method": {"name": "DD-RSH-CAM supercell at one k-point, with the atoms relaxed from where r²SCAN+rVV10 left them after a search in PBEsol, and corrected for its size, with r²SCAN+rVV10's changes of energy in a larger supercell of 114 atoms", "program": "VASP 6.6.1, with our DFT code for the band gap and the permittivities, and pydefect 0.10.1 for the correction", "known_error": "This sort of defect wasn't checked systematically, but donors' levels deeper than 0.1 eV were 0.4 eV from measured ones on average, and anion vacancies' 0.2 eV; those tests had no larger supercell and no relaxation in the hybrid. This method failed a later check on impurities of many sorts, though it would have passed without the cases in Ge. It missed 6 of 24 measured levels, and we allowed at most a fifth. With each missed one put at a band edge, it was off by 19% of the gap on average, and a guess of mid-gap by 28%. That leaves out 82 more, which it hadn't settled or hadn't been run for. Of the 17 in hosts other than Ge it missed 3, and was off by 14%, against that guess's 25%."}, "notes": ["Charges from +1 to −3 were calculated, in a supercell of 54 atoms whose images lie 9.9 Å apart. There, at one mean-value k-point, away from Γ, VASP relaxed 20 defect structures with PBEsol, and then, with r²SCAN+rVV10, the best at each charge that the defect held. A relaxation stops, often at its first step in the second functional, once it is predicted to gain under 4 meV more in the first or 8 meV in the second, and that gain is counted. One that runs out of steps may have up to 50 meV left. The size correction (after Kumagai and Oba) uses a static permittivity of 6.4 to 14.6 by axis.", "Each charge's spin was chosen at a k-point that splits degenerate levels, and in PBEsol unless another came close there, so a higher one may be the true one. Only its likeliest places were calculated, so a lower one may have been missed. Only the nearest neighbours are listed, so longer bonds may be left out.", "The remaining notes are on the crystal's structure and ground state.", "The gap in r²SCAN+rVV10 is typically 20 to 30% too narrow, by our tests."], "caution": "Some of these results are doubtful; see the notes after them.", "structure": {"cell": {"a": 3.3, "c": 13.149}, "sites": [["W", "2c", "1/3", "2/3", 0.25], ["Se", "4f", "1/3", "2/3", 0.6233]], "relaxed_in": "r²SCAN+rVV10", "starting_structure": "a measured one from the Crystallography Open Database"}, "values": {"host_band_gap_eV": 1.52, "stable_charges": [0, -1], "transition_levels": [{"charges": "0/-1", "above_valence_band_eV": 0.45, "below_conduction_band_eV": 1.07}], "capture_of_a_carrier": {"charge_before": 0, "captures": "electron", "zero_phonon_line_eV": 1.07, "relaxation_energy_eV": 0.07, "mean_phonon_energy_meV": null, "huang_rhys_factor": null, "classical_barrier_to_nonradiative_capture_eV": null, "emission_peak_if_radiative_eV": 1.0, "emission_width_at_300_K_eV": 0.14}}, "ground_state": {"method": "r²SCAN+rVV10", "program": "our DFT code", "energy_above_hull_meV_per_atom": 0, "magnetic_order": "none"}, "notes_on_the_results": {"notes": ["VASP then relaxed the perfect cell and five of the defect's structures in DD-RSH-CAM, on the same lattice but without dispersion forces. The perfect cell's atoms moved by up to 0.02 Å, which gained 0.21 eV, and the defect's structures were given the same moves beforehand. The valence-band top is the perfect cell's highest level, moved by r²SCAN's step from its k-point to the true top. The gap of 1.52 eV is DD-RSH-CAM's by our DFT code on r²SCAN's structure, plus the 0.02 eV by which relaxing widened it at the cell's k-point. These values leave out spin–orbit coupling, which narrows the ground state's gap by 0.08 eV. DD-RSH-CAM's share of exact exchange falls from 100% at short range to 8% at long range, which is the inverse of the crystal's electronic permittivity, and is half way between at 0.4 Å. Where a band edge is made of d levels whose shell isn't full, DD-RSH-CAM's gap can be far too wide: by 1 to 3 eV in the monoxides from MnO to NiO (Liu et al., 2020, J. Phys.: Condens. Matter 32, 015502). In our tests it is 0.7 eV too wide in TiO₂, whose shell is empty, and in LiCoO₂, whose cobalt has no moment, it is 6.5 eV where HSE06 gives 4.2.", "With r²SCAN+rVV10, VASP also relaxed the states that are stable or nearly so in a larger supercell, of 114 atoms whose images lie 14.4 Å apart, and corrected them likewise. That changed their energies by −0.02 eV at +1, −0.05 eV at 0 and −0.04 eV at −1. DD-RSH-CAM wasn't run in that cell, and its energies at those charges are given the same changes.", "As the Fermi level rises through the gap, the defect's charge goes from 0 to −1. (0/−1) lies 0.45 eV above the valence-band top and 1.07 eV below the conduction-band bottom. No positive state was found to be stable in the gap (though the crossing (+1/0) lies only 0.08 eV inside the valence band).", "Counting from the valence-band top, the study from r²SCAN+rVV10's energies, in HSE06's gap of 1.5 eV, has (+1/0) at 0.03 eV; (0/−1) at 0.23 eV. That puts (+1/0) 1.47 eV and (0/−1) 1.27 eV below HSE06's conduction-band bottom.", "At a charge of −1, it has 1 Se at 2.05 Å and 3 W at 2.36 Å, and one Se atom has moved 1.3 Å away from it. At a charge of 0, with one unpaired electron and 58% of the atoms' spin on one Se and one W, it has 1 Se at 2.07 Å and 3 W at 2.33 to 2.37 Å, and one Se atom has moved 1.3 Å away from it.", "At a charge of +1 it can rearrange, but the best such structure that was found misses being stable by 0.08 eV where it comes nearest: it has 1 Se at 2.07 Å and 3 W at 2.29 to 2.46 Å, and one Se atom has moved 1.2 Å away from it.", "The defect's own relaxation in DD-RSH-CAM gained 0.01 eV at +1, 0.02 eV at 0, 0.02 eV at −1, 0.01 eV at −2 and 0.02 eV at −3.", "At a charge of 0 the defect can capture an electron from the conduction-band bottom, which frees 1.07 eV. The atoms then move, by 2.7 amu^½ Å in mass-weighted distance, and give 0.07 eV to phonons, so the emission peaks at 1.00 eV. They relax too little within the cell for the phonons' energy to be told from noise, but by a classical estimate the band is 0.14 eV wide at half its height at 300 K. As it came, that energy is 30 meV, for a Huang–Rhys factor of 2.4, which is only for information. The two states' parabolas cross 3.5 eV up, which is the classical barrier to capture without light. Any error in DD-RSH-CAM's gap passes into these energies. With so little relaxation the barrier can't be told from noise either. This hybrid's light wasn't checked against measurement.", "At a charge of −1 at least one starting structure didn't settle, or rearranged the whole cell, and is left out.", "The functionals r²SCAN+rVV10, HSE06 and DD-RSH-CAM agree that this defect can turn negative (an acceptor level), but not on whether it can also turn positive (a donor level): in r²SCAN+rVV10 it is stable at a charge of +1, 0 and −1; in HSE06 and DD-RSH-CAM at 0 and −1. A level counts here however deep it is, and needn't dope the crystal. The one level that can be compared is (0/−1): r²SCAN+rVV10, HSE06 and DD-RSH-CAM put it 15%, 28% and 30% of the way up their gaps, and differ by 15% of the gap. These results aren't independent: each hybrid starts from r²SCAN+rVV10's structures and spins and tries no other charge, and r²SCAN+rVV10 takes HSE06's band edges.", "Across a series of dopants between the atoms in this crystal, r²SCAN+rVV10, HSE06 and DD-RSH-CAM mostly agree on the trend of the levels that all three give as values. Among 8 dopants, 18 pairs of those levels have the same charges and lie at least 5% of the gap apart in some functional, and all three put 17 of these pairs in the same order. That leaves out any level that one of them doesn't settle, on which they may agree less. On whether a dopant can turn positive, negative, both or neither anywhere in the gap, they agree for 10 of the 11 whose stable charges all three give."]}, "run_times": {"this_property": ["Our DFT code, r²SCAN DFPT permittivity and Born charges with their ground state (6 atoms, 128 k-points, further k-points of its own for the field's response): 41 s on 4 vCPUs (Intel Xeon).", "Our DFT code, RPA@r²SCAN dielectric matrix at one q-point with its ground state (6 atoms, 9 k-points, 1,113 empty bands, 150 eV screening cutoff): 21 s on 16 vCPUs (Intel Xeon).", "Our DFT code, DD-RSH-CAM single point (6 atoms, 128 k-points): 33 s on 16 vCPUs (Intel Xeon).", "Our DFT code, DD-RSH-CAM's screened stand-in single point with band energies (6 atoms, 128 k-points, bands at 3 k-points): 23 s on 16 vCPUs (AMD EPYC).", "Our DFT code, r²SCAN single point, 2 runs (6 atoms): 4 s (363 k-points) and 6 s (98 k-points) on 4 vCPUs.", "Our DFT code, r²SCAN single point with band energies, 3 runs (6 atoms): from 4 s (98 k-points, bands at 27 k-points) to 15 s (243 k-points, bands at 4 k-points) on 4 vCPUs, summing to 28 s.", "Our DFT code, HSE06 single point with band energies (6 atoms, 128 k-points, bands at 3 k-points): 21 s on 16 vCPUs (AMD EPYC).", "Our DFT code, r²SCAN DFPT Γ-point phonons, permittivity and Born charges with their ground state (6 atoms, 128 k-points, further k-points of its own for the field's response): 44 s on 4 vCPUs (AMD EPYC 9R45).", "pydefect, finite-size charge corrections, 30 runs: 2 to 4 s each on 4 vCPUs, summing to 75 s.", "Its runs, timed or not, include those on the perfect crystal, and the semilocal search for the defect's structures."]}}